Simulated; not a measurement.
{"formula": "CsHgPuSe3", "space_group": "Cmcm", "property": "refractive index and optical absorption", "method": {"name": "r²SCAN+rVV10 by independent particles, moved to HSE06's gap, without excitons, local fields, phonons or spin–orbit coupling", "program": "dft", "known_error": "We have no test on magnets, and in our tests on 54 other crystals with direct gaps over 1.2 eV, it missed the refractive index measured below the gap by 3% on average."}, "notes": ["Spin–orbit coupling, which is left out, splits a partly filled f shell, and may change the gap and this spectrum markedly.", "The onsets share the error of HSE06's gap. We have no test on such magnets, and in our tests on four magnetic dioxides of actinides HSE06 missed the measured gap by 0.3 eV on average.", "Coordinates of k are in the reciprocal axes of the conventional cell.", "The remaining notes are on the crystal's structure and ground state.", "A partly filled 5f shell has several states in r²SCAN, and a calculation can end in one that is up to 0.1 eV per atom above the lowest, with another gap and another ranking of the magnetic orders.", "r²SCAN puts the filled 5f levels of plutonium too high and the empty ones too low, so the real gap may be much wider than r²SCAN's.", "r²SCAN+rVV10 can choose the wrong magnetic order, or give one to a crystal that really has none."], "caution": "Some of these results are doubtful; see the notes after them.", "values": {"refractive_index_at_long_wavelengths": 2.43, "electronic_permittivity": 5.89, "refractive_index_at_589_nm": 2.75, "refractive_index_at_589_nm_by_polarisation": {"along a": 2.91, "along b": 2.45, "along c": 2.86}, "birefringence_at_long_wavelengths": 0.231, "birefringence_at_589_nm": 0.459, "abbe_number": null, "onset_of_direct_absorption_at_1_per_μm_eV": 1.93, "onset_above_band_gap_eV": 0.13, "onset_of_direct_absorption_at_10_per_μm_eV": 2.26, "direct_absorption_at_589_nm_per_μm": 1.5, "efficiency_of_an_ideal_solar_cell_0.5_μm_thick_by_direct_absorption_percent": 22.6}, "structure": {"cell": {"a": 4.316, "b": 15.777, "c": 11.178}, "sites": [["Cs", "4c", 0, 0.2563, 0.25], ["Hg", "4c", 0, 0.547, 0.25], ["Pu", "4a", 0, 0, 0], ["Se", "4c", 0, 0.9382, 0.25], ["Se", "8f", 0, 0.3761, 0.5444]], "relaxed_in": "r²SCAN+rVV10", "starting_structure": "a calculated one, made by putting other elements into a structure from the Materials Project or the Crystallography Open Database and relaxing it with the learned potential PET-OMat"}, "ground_state": {"method": "r²SCAN+rVV10", "program": "dft", "energy_above_hull_meV_per_atom": 0, "magnetic_order": "ferromagnetic", "kind_of_order_is_decided_in_this_method": false}, "notes_on_the_results": {"notes": ["Every transition is moved up by 1.02 eV, which makes the least direct gap 1.81 eV, as in HSE06. That is also its band gap.", "The transition across r²SCAN+rVV10's least direct gap, at a point near k = (0.45, 0, 0), is forbidden or nearly so: its Kane energy 2|p|²/m is under 0.01 eV. The first transition at that point whose mean Kane energy is 1 eV or more lies 2.28 eV higher.", "Some polarisation reaches 1 per μm at 1.84 eV, and at 2.20 eV all of them do, a spread of 0.37 eV. By axis, it is first reached at 2.01 eV along a, 2.20 eV along b and 1.84 eV along c.", "Up to 9 eV, the mean ε₂, smoothed by 0.1 eV, has 5 peaks, of which the lowest in energy and the most prominent are 2.0 at 2.3 eV, 6.6 at 4.6 eV, 7.8 at 5.9 eV and 5.7 at 8.1 eV.", "Light of 589 nm lies above the direct gap, so the index there is the real part of a complex one, which we haven't tested and which can change fast with the wavelength. The mean index doesn't rise from 656 nm to 486, where it is 2.66 and 2.55, so it has no Abbe number.", "Sunlight (AM1.5G) offers 19.4 mA/cm² above the band gap of 1.81 eV, of which a film 500 nm thick on a mirror, with no reflection at its front, absorbs 16.3. With only the radiative loss of a perfect absorber with that gap, a film's efficiency would be 22.6%. That is as uncertain as the absorption near the edge.", "The shift exceeds the gap that it corrects, so the strength of the absorption near the edge is uncertain. Where that absorption is strong, the index is uncertain too, even at long wavelengths. In a magnet one shift for all transitions is crude, and those within an ion's own shell, which colour many such crystals, are missing. With Pu, spin–orbit coupling could lower the edge by anything from almost nothing to about 1.2 eV, and no value from this spectrum is corrected for that. If p, d or f levels of Hg and Pu form a band edge, spin–orbit coupling mixes them, which can brighten a weak or forbidden transition, though not one that parity forbids, and can shrink the spread between polarisations. r²SCAN+rVV10 misplaces the f levels of Pu, so the transitions from or to them are unreliable.", "The remaining notes are on the crystal's structure and ground state.", "The ground state's moments on plutonium are the spins alone, without the orbital moments that spin–orbit coupling brings. The real moments on plutonium, and their order, may be quite different, or they may vanish.", "The magnetic order is undecided, since the lowest states are too close to rank with confidence."]}, "run_times": {"this_property": ["HSE06 single point with band energies, 2 runs (12 atoms, 24 k-points, bands at 4 k-points, spin-polarised): 11 to 12 min each on 16 vCPUs (Intel Xeon).", "PBEsol+U single point, 2 runs (12 atoms, 10 k-points, spin-polarised): 31 to 72 s each on 4 vCPUs (Intel Xeon).", "PBEsol+U search for the lowest filling of the orbitals (12 atoms, 10 k-points, spin-polarised, light settings): 3.5 min on 4 vCPUs (Intel Xeon).", "r²SCAN+rVV10 single point with independent-particle optics, 2 runs (12 atoms, 120 k-points, spin-polarised): 66 s (1 k-point for the optics, 44 empty bands) and 10 min (91 empty bands, k·p interpolation between the k-points) on 16 vCPUs (AMD EPYC).", "Together these used 9.6 vCPU-hours."]}}